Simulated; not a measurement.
{"formula": "DyTaO4", "space_group": "P2/c", "property": "lattice thermal conductivity", "of": {"temperature_K": 600}, "method": {"name": "the phonons' Boltzmann equation with three-phonon, four-phonon and isotope scattering, and wave-like tunnelling between branches, on forces from r²SCAN", "program": "Our DFT code, phono3py 4.13 and FourPhonon 1.3, with our own scripts for the force constants", "known_error": "In our test of r²SCAN near 300 K on 7 crystals with such strongly damped phonons, it was typically a factor of 1.4 from the measured value, and mostly too low."}, "notes": ["The crystal is taken as perfectly ordered, and any mixing of its elements on one kind of site, as in a solid solution, would usually lower the conductivity, and greatly if their masses differ widely.", "The conductivity is a mean over directions, for the perfect lattice as it is at 0 K, whether or not that survives to this temperature.", "The force constants were fitted to the forces in 118 randomly displaced supercells, with Born charges found by perturbation theory in our DFT code with r²SCAN.", "The strongest bonds set the cubic forces' share, which says little of a loosely held atom.", "The carriers' medians are weighted by the heat that each mode carries, and that of the free path needn't be the product of the other two. These medians follow whichever modes still carry the heat, so more scattering can raise them.", "Branches are counted from the lowest at each wavevector.", "The phonons' mesh has 729 wavevectors, and a listed mode's share of the heat is that of all its equivalent wavevectors together. The modes nearest Γ also stand for the longer waves that the mesh misses, so their shares, and those of the lowest frequencies, depend on the mesh.", "Tunnelling between branches is in the conductivity, and is left out of the shares of the heat and of the medians.", "The 4f levels of Dy, which scatter phonons and hold heat in a real crystal, are left out.", "Wavevectors q are in the reciprocal axes of the conventional cell.", "Our tests of these vibrations against measurement had no crystal with a partly filled 4f shell in the core.", "The values leave out spin–orbit coupling.", "The remaining notes are on the crystal's structure and ground state.", "Dy is calculated as trivalent, with its 4f electrons held in the core, so their moment and levels are left out. Its PAW file is pslibrary's, regenerated with an added f projector that was set by agreement with VASP.", "The gap in r²SCAN is usually too narrow, but the 4f levels that are left out, above all Pr's and Tb's, can really lie inside a wide gap, and make the real one narrower still.", "The ground state's values with spin–orbit coupling are our DFT code's without it, plus the changes that VASP finds in r²SCAN, since our DFT code can't add it with our PAW files that hold 4f electrons in the core."], "caution": "Some of these results are doubtful; see the notes after them.", "values": {"conductivity_W_per_m_K": 3.7, "conductivity_by_axis_W_per_m_K": {"a": 4.1, "b": 2.8, "c": 4.1}, "principal_conductivities_W_per_m_K": [2.8, 3.8, 4.6], "isotopically_pure_conductivity_W_per_m_K": 3.7, "conductivity_in_100_nm_grains_W_per_m_K": 3.0, "conductivity_by_axis_within_one_100_nm_grain_W_per_m_K": {"a": 3.3, "b": 2.4, "c": 3.3}, "frequency_below_which_heat_is_carried_in_100_nm_grains_cm-1": {"50%": 84, "90%": 441}, "percent_of_heat_by_the_lowest_three_branches_in_100_nm_grains": 61, "lattice_thermal_diffusivity_mm2_per_s": 1.2, "isochoric_heat_capacity_MJ_per_m3_K": 3.13, "heat_carriers": {"median_free_path_nm": 12, "median_speed_km_per_s": 2.7, "median_lifetime_ps": 4.0, "percent_of_heat_capacity_that_carries_half_the_heat": 1.2}, "frequency_below_which_heat_is_carried_cm-1": {"50%": 68, "90%": 378}, "percent_of_heat_by_frequency_cm-1": {"0 to 100": 68, "100 to 200": 15, "200 to 300": 4, "300 to 400": 4, "400 to 500": 3, "500 to 600": 2, "over 600": 5}, "percent_of_heat_by_branch": {"1": 17, "2": 27, "3": 24, "4": 2, "5": 2, "6": 2, "7 to 36": 24}, "modes_that_carry_the_most_heat": [{"branch": 3, "at": "q = (1/9, 0, 0)", "equivalent_wavevectors": 2, "frequency_cm-1": 44, "speed_km_per_s": 5.9, "lifetime_ps": 29, "percent_of_heat": 4.8}, {"branch": 3, "at": "q = (0, 0, 1/9)", "equivalent_wavevectors": 2, "frequency_cm-1": 42, "speed_km_per_s": 5.9, "lifetime_ps": 28, "percent_of_heat": 4.3}, {"branch": 2, "at": "q = (1/9, 0, 1/9)", "equivalent_wavevectors": 2, "frequency_cm-1": 34, "speed_km_per_s": 3.1, "lifetime_ps": 45, "percent_of_heat": 1.6}, {"branch": 2, "at": "q = (1/9, 0, −1/9)", "equivalent_wavevectors": 2, "frequency_cm-1": 30, "speed_km_per_s": 3.0, "lifetime_ps": 41, "percent_of_heat": 1.5}, {"branch": 3, "at": "q = (0, 1/9, 1/9)", "equivalent_wavevectors": 4, "frequency_cm-1": 51, "speed_km_per_s": 5.1, "lifetime_ps": 7.3, "percent_of_heat": 1.5}, {"branch": 2, "at": "q = (1/9, 1/9, 0)", "equivalent_wavevectors": 4, "frequency_cm-1": 30, "speed_km_per_s": 3.0, "lifetime_ps": 20, "percent_of_heat": 1.4}, {"branch": 2, "at": "q = (0, 1/9, 0)", "equivalent_wavevectors": 2, "frequency_cm-1": 21, "speed_km_per_s": 3.0, "lifetime_ps": 32, "percent_of_heat": 1.3}, {"branch": 3, "at": "q = (1/9, 1/9, 0)", "equivalent_wavevectors": 4, "frequency_cm-1": 53, "speed_km_per_s": 5.1, "lifetime_ps": 6.1, "percent_of_heat": 1.2}], "heat_capacity_weighted_anharmonic_linewidth_percent_of_frequency": 4.2, "cubic_forces_at_classical_thermal_displacements_percent_of_harmonic": 20, "four_phonon_percent_of_heat_carrying_phonons_scattering": 9, "tunnelling_percent_of_conductivity": 14}, "structure": {"cell": {"a": 5.111, "b": 5.439, "c": 5.303, "beta": 96.5}, "sites": [["Dy", "2e", 0, 0.2351, 0.25], ["Ta", "2f", 0.5, 0.6958, 0.25], ["O", "4g", 0.2512, 0.0822, 0.599], ["O", "4g", 0.2673, 0.438, 0.9904]], "relaxed_in": "r²SCAN", "starting_structure": "a calculated one from the Materials Project"}, "ground_state": {"method": "r²SCAN", "program": "our DFT code", "energy_above_hull_meV_per_atom": 0, "magnetic_order_without_4f_moments": "none"}, "notes_on_the_results": {"notes": ["The direction of the lowest principal value lies along b.", "The conductivity would be 8% higher without four-phonon scattering, and unchanged in the relaxation-time approximation.", "Our own correction for the longest sound waves, which phono3py's mesh samples poorly, gives 11% of the conductivity.", "The grains' walls are taken to scatter every phonon. The conductivity in grains includes 0.50 W/(m K) of tunnelling, which was calculated again with the walls' scattering added to the modes' widths. The values by axis within one grain include tunnelling.", "Tunnelling isn't calculated again for the mean values without four-phonon scattering and with one isotope of each element, but is held at 0.50 W/(m K).", "By the fitted force constants, the lowest optical mode at Γ is 109 cm⁻¹, with 58% of its kinetic energy on Dy and 39% on Ta; and the lowest mode of the waves that double the cell, at q = (0, 1/2, 0), is 67 cm⁻¹, with 49% of its kinetic energy on Dy and 44% on Ta. A mode can be low because its atoms are heavy, so these shares needn't show which atom is held most loosely.", "At 600 K its phonons are strongly damped. Heat then also shifts their frequencies, which is left out, and can change the value by a third or more.", "A separate calculation of its harmonic spectrum, by frozen waves, found no imaginary mode at its own wavevectors."]}, "run_times": {"this_property": ["Drawing of randomly displaced supercells: 2 s on 4 vCPUs (AMD EPYC).", "Our DFT code, r²SCAN single point, 32 runs: from 10 s (48 atoms, 12 k-points) to 24 s (60 atoms, 9 k-points) on 16 vCPUs (AMD EPYC), summing to 7.1 min.", "Our DFT code, r²SCAN single point, 90 runs: from 13 s (36 atoms, 2×2×2 k-mesh) to 32 s (60 atoms, 6 k-points) on 4 vCPUs, summing to 36 min.", "Our DFT code, r²SCAN DFPT permittivity and Born charges with their ground state (12 atoms, 72 k-points, 288-point k-mesh for the field's response in a reduced basis, 8×8×8 k-mesh for the sum of the electric susceptibility): 90 s on 16 vCPUs (AMD EPYC).", "phono3py and FourPhonon, phonon Boltzmann transport with three-phonon scattering and randomly sampled four-phonon processes, after a fit of force constants to given forces (12 atoms, 729 three-phonon q-points): 5.8 min on 16 vCPUs (AMD EPYC).", "Together these used 6.2 vCPU-hours."]}}